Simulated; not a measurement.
{"formula": "Ca3Mn2O7", "space_group": "I4/mmm", "property": "dielectric response", "method": {"name": "r²SCAN+U (U = 1.7 eV on Mn) finite displacements for the vibrations and the Born charges, by forces and Berry phases, and PBEsol+U (U = 3.9 eV on Mn) perturbation theory for the electronic permittivity, at 0 K, in its magnetic order and averaged over that order's domains", "program": "dft", "known_error": "In our tests on magnetic insulators, nearly all with a U, PBEsol's electronic permittivity on its own structures was typically 17% above the measured one (17 crystals, whose mean errors ran from 5 to 40%), and in CrN, where it stood in as it does here, both permittivities were about 35% above those of one measured film."}, "notes": ["The indices and the reflectance, at normal incidence, hold well below the gap and above the vibrations, and the polarisability is by Clausius and Mossotti's relation. A single permittivity is a mean over directions, and the single index and the reflectance follow from the mean electronic permittivity. The principal indices are listed lowest first, and the birefringence is their spread.", "Tensors have x along a and y in the plane of a and b, and a Born tensor is that of the atom at its site's listed position, with a row for each direction of the field. An element's sites are numbered in the structure's order.", "The listed frequencies are harmonic, at Γ and transverse, with each degenerate set given once. Stability away from Γ wasn't calculated.", "The remaining notes are on the crystal's structure and ground state.", "A real form can lie above another if it is made at high pressure or temperature. DFT can also misrank two forms, as r²SCAN puts rutile above anatase, and hcp Co above bcc.", "In our tests on oxides, the gap in r²SCAN with a U missed measured ones by 0.5 eV on average, and was about as often too wide as too narrow.", "r²SCAN+U can choose the wrong magnetic order, or give one to a crystal that really has none."], "caution": "Some of these results are doubtful; see the notes after them.", "values": {"static_permittivity": 33.4, "electronic_permittivity": 7.0, "ionic_permittivity": 26.4, "refractive_index": 2.65, "principal_refractive_indices": [2.53, 2.703, 2.703], "birefringence": 0.174, "reflectance_below_the_gap": 0.204, "electronic_polarisability_Å3_per_formula_unit": 21.1, "static_permittivity_tensor": [[39.4, 0, 0], [0, 39.4, 0], [0, 0, 21.3]], "electronic_permittivity_tensor": [[7.31, 0, 0], [0, 7.31, 0], [0, 0, 6.4]], "born_charges_e": [{"site": "Ca1", "mean": 2.42, "tensor": [[2.57, 0, 0], [0, 2.57, 0], [0, 0, 2.11]]}, {"site": "Ca2", "mean": 2.58, "tensor": [[2.34, 0, 0], [0, 2.34, 0], [0, 0, 3.06]]}, {"site": "Mn", "mean": 6.03, "tensor": [[6.61, 0, 0], [0, 6.61, 0], [0, 0, 4.87]]}, {"site": "O1", "mean": -2.7, "tensor": [[-1.72, 0, 0], [0, -1.72, 0], [0, 0, -4.66]]}, {"site": "O2", "mean": -2.5, "tensor": [[-1.71, 0, 0], [0, -1.71, 0], [0, 0, -4.08]]}, {"site": "O3", "mean": -2.99, "tensor": [[-6.0, 0, 0], [0, -1.68, 0], [0, 0, -1.29]]}], "infrared_active_frequencies_cm-1": [113, 164, 203, 257, 265, 273, 327, 369, 534, 607, 726], "permittivity_that_each_adds": [4.28, 8.36, 1.56, 0.32, 0.0, 0.6, 6.01, 1.72, 1.04, 2.43, 0.03], "other_optical_frequencies_cm-1": [124, 182, 231, 273, 281, 286, 291, 333, 458, 599, 655], "highest_polar_longitudinal_frequency_cm-1": 805}, "structure": {"cell": {"a": 3.713, "c": 19.227}, "sites": [["Ca", "2a", 0, 0, 0], ["Ca", "4e", 0, 0, 0.1844], ["Mn", "4e", 0, 0, 0.4007], ["O", "2b", 0, 0, 0.5], ["O", "4e", 0, 0, 0.3028], ["O", "8g", 0, 0.5, 0.098]], "relaxed_in": "r²SCAN+U (U = 1.7 eV on Mn)", "starting_structure": "a calculated one from the Materials Project"}, "ground_state": {"method": "r²SCAN+U", "program": "dft", "energy_above_hull_meV_per_atom": 24, "magnetic_order": "antiferromagnetic"}, "notes_on_the_results": {"notes": ["Perturbation theory here doesn't take r²SCAN with spin, so the electronic permittivity is PBEsol+U's, on the same structure. HSE06 gave no electronic permittivity. The response to a field didn't converge with the k-points of our usual mesh, and no finer one was run. So PBEsol stood in for HSE06, with a U of 3.9 eV on Mn. In our tests PBEsol+U's value was 8 to 34% above HSE06's in seven magnets, and 81% in one with a narrow gap, so it doesn't compare well with another crystal's in HSE06.", "Of the 26.4 that the ions add to the mean permittivity, 8.36 comes from the vibration at 164 cm⁻¹ (kinetic energy 64% Ca and 28% O), 6.01 from that at 327 cm⁻¹ (54% Mn and 43% O) and 4.28 from that at 113 cm⁻¹ (94% Ca). The polar vibrations' mean frequency, weighted by what each adds and taken over inverse squares, is 184 cm⁻¹.", "The lowest optical vibration's kinetic energy is 94% Ca, and the highest one's 95% O.", "With so narrow a gap the electronic permittivity can be far off.", "The structure's symmetry forbids piezoelectricity.", "A comparison in PBEsol, with a U of 3.9 eV on Mn, on the crystal relaxed again, gave no result. One of its runs stopped before its end. That relaxation, and any run in PBEsol with phonons or Berry phases, count in this record's times, but not in its values.", "A separate calculation in HSE06, on the structure that is given, and free to go on to a finer k-mesh, gave a mean electronic permittivity of 5.50.", "The remaining notes are on the crystal's structure and ground state.", "Another structure of this formula, a measured one (COD 2012432) in space group Cmc2_1, lies 18 meV per atom below the crystal."]}, "run_times": {"this_property": ["r²SCAN+U finite-difference Γ-point phonons with their ground state (24 atoms, 120 k-points, spin-polarised): 17 min on 16 vCPUs (AMD EPYC).", "r²SCAN+U single point with Berry-phase polarisation, 17 runs (24 atoms, 7×7×7 k-mesh, spin-polarised): 2.6 to 8.0 min each on 16 vCPUs (AMD EPYC), summing to 86 min.", "HSE06 single point (24 atoms, 36 k-points, spin-polarised): 47 s on 16 vCPUs (AMD EPYC).", "HSE06 DFPT permittivity and Born charges with their ground state (24 atoms, 36 k-points, spin-polarised): 35 min on 32 vCPUs (AMD EPYC).", "PBEsol+U single point (24 atoms, 36 k-points, spin-polarised): 16 s on 4 vCPUs (AMD EPYC).", "PBEsol+U single point, 3 runs (24 atoms, spin-polarised): from 13 s (189 k-points) to 16 s (160 k-points) on 16 vCPUs (AMD EPYC), summing to 42 s.", "PBEsol+U single point with band energies, 4 runs (24 atoms, 189 k-points, spin-polarised): from 15 s (bands at 8 k-points) to 39 s (bands at 100 k-points) on 16 vCPUs (AMD EPYC), summing to 1.7 min.", "PBEsol+U DFPT permittivity and Born charges with their ground state (24 atoms, 120 k-points, 800-point k-mesh for the field's response in a reduced basis, spin-polarised): 13 min on 32 vCPUs (AMD EPYC).", "PBEsol+U relaxation (24 atoms, 72 k-points, spin-polarised, 5 steps): 13 s on 16 vCPUs (AMD EPYC).", "PBEsol+U DFPT Γ-point phonons, permittivity and Born charges with their ground state, unfinished (24 atoms, 120 k-points, spin-polarised): 75 min on 16 vCPUs (AMD EPYC).", "Together these used 74 vCPU-hours."]}}